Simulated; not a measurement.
{"property": "migration barrier of a dopant or an impurity", "host": "GeO2", "host_structure": "rutile", "guest": "C", "defect": "interstitial C", "charge": 4, "unpaired_electrons": 0, "choice_of_charge": "A rough first look in r²SCAN tried the charges +4, +2, 0 and −2, and set aside −2, for which it had no lowest form that held its carriers. This one was taken as the lowest of the rest over part of the gap. It needn't be the stable one at a given Fermi level.", "definition": "The highest point of the lowest path that was found on which the guest can travel without end in at least one direction, counted from the defect's lowest form (a form is a relaxed local minimum), at a fixed charge and spin. As for diffusion in equilibrium, the path needn't pass through that form, though a guest that starts there has to get out of it first. The guest may take a host atom's site while that atom stays beside it (within 3.3 Å for the lowest form, unless the path has a lower one, and about 4.7 Å on the way, or 0.3 Å more in the larger cell). It leaves out the energy to form the defect, and any trapping at others.", "method": "Plane-wave PAW DFT in our DFT code, on the host's r²SCAN lattice, with the supercell fixed and all atoms free. Forms were relaxed from many starts and joined by climbing-image elastic bands, in r²SCAN at 420 eV, in 96 sites with one mean-value k-point. The search then went on from its low forms and hops in 288 sites with one mean-value k-point. In all it took 70 relaxations and 52 bands in r²SCAN. r²SCAN's barrier is from single points on the deciding structures, at 520 eV with 2×2×2 k-points. HSE06's adds to each of those the change from r²SCAN to HSE06 in the 96-site cell, where both relaxed the forms and the bands. HSE06 had no search of its own. The barrier has no spin polarisation. Single points at 420 eV, with the searches' k-points, then tested the lowest form and the highest saddle against r²SCAN's triplet and, if that lay under 2.5 eV above, against a start with opposite spins. Warnings about magnetism can come from those. A charged cell has a uniform background, and no correction, which would nearly cancel in a barrier. There is no zero-point, thermal, spin–orbit or added dispersion term.", "known_errors": "Against measured barriers of interstitials, r²SCAN missed 13 in covalent semiconductors, mostly silicon, by 0.11 eV on average (at worst 0.75 too low); 5 of H, Li and He in TiO₂, SnO₂ and In₂O₃ by 0.42 eV on average (at worst 1.15 too low); and 10 loosely measured ones, most in nitrides, by 0.43 eV on average (at worst 1.15 too low). HSE06 did about as well. None was of a halogen or in HfO₂, ZrO₂ or Al₂O₃, and a measured barrier can include trapping or be along a harder direction. The search can miss a lower form or path. A second one, with other random starts and twice the effort, moved 3 of 97 barriers by over 0.1 eV. VASP, on the same structures, came within 0.02 eV of 18 r²SCAN barriers of closed-shell defects in hosts with a gap, on average, and 0.11 at worst.", "migration_barrier_eV": {"r2SCAN": 1.45, "HSE06": 1.42}, "r2SCAN_barrier_is_for_travel": "along [0 0 1]", "directions": {"about": "These are r²SCAN's as relaxed, and those by extent count from form A. Directions and planes are in the conventional cell, and stand for their equivalents, which together may span more dimensions than one path does. All but the lowest had a lighter search, and so are upper bounds.", "r2SCAN_barriers_by_extent_of_travel_eV": {"along [0 0 1]": 1.45, "in all three dimensions": 2.73}}, "path": {"about": "Structures and energies here are r²SCAN's as relaxed, before the final single points, and energies count from form A. A letter stands for all of a form's copies by symmetry, and a hop may be taken either way. Up to five of the lowest forms are listed, with those on the path. Other atoms than those named may lie well off their sites.", "forms": {"A": {"r2SCAN_energy_eV": 0.0, "is": "C between the sites, with a displaced Ge atom 2.9 Å from it. Nearest to the guest are 3 O at 1.29 Å."}, "B": {"r2SCAN_energy_eV": 0.42, "is": "C between the sites. Nearest to the guest are 4 O at 1.34 to 1.57 Å."}, "C": {"r2SCAN_energy_eV": 0.48, "is": "C between the sites. Nearest to the guest are 4 O at 1.40 Å."}, "D": {"r2SCAN_energy_eV": 4.34, "is": "C between the sites. Nearest to the guest are 3 O at 1.35 to 1.42 Å and 1 Ge at 1.79 Å."}}, "hops": [{"hop": 1, "between": ["C", "A"], "largest_moves": "Ge by 1.6 Å and C by 1.3 Å", "r2SCAN_energies_along_it_eV": [0.48, 1.16, 1.45, 0.98, 0.56, 0.33, 0.0], "is_the_highest": true}], "a_sequence_of_hops_that_repeats": [1, 1], "at_the_highest_saddle": "Nearest to the guest are 3 O at 1.28 to 1.32 Å."}, "r2SCAN_as_relaxed_by_sites_in_the_supercell_eV": {"96": 1.29, "288": 1.45, "96, for the larger cell's form and saddle": 1.29}, "structures": {"about": "The cells are the host's r²SCAN ones. The atoms are those within 4.5 Å of the guest, in Å from it, as r²SCAN relaxed them. The saddle needn't lie beside the lowest form.", "space_group": "P4_2/mnm (136)", "conventional_cell_ang": [[4.41, 0.0, 0.0], [0.0, 4.41, 0.0], [0.0, 0.0, 2.87]], "supercell_ang": [[8.821, 8.821, 8.609], [8.821, -8.821, -8.609], [-8.821, 8.821, -8.609]], "lowest_form": ["C 0.00 0.00 0.00", "O -1.27 0.23 0.00", "O 0.61 -0.15 -1.13", "O 0.61 -0.14 1.13", "O 1.33 2.04 0.00", "O -0.99 -2.11 1.42", "O -0.99 -2.11 -1.42", "O 1.44 -2.41 0.00", "Ge -0.22 -2.90 0.00", "Ge 2.26 1.23 -1.42", "Ge 2.26 1.23 1.42", "O -0.94 2.43 1.42", "O -0.94 2.43 -1.42", "Ge -2.34 1.16 -1.49", "Ge -2.34 1.16 1.49", "O 3.01 0.28 0.00", "Ge -0.16 -1.17 2.85", "Ge -0.16 -1.17 -2.85", "O -1.43 0.21 -2.82", "O -1.43 0.21 2.82", "Ge -0.09 3.37 0.00", "O 1.26 1.93 2.82", "O 1.26 1.93 -2.82", "O -3.11 1.91 0.00", "O -3.61 -0.25 -1.42", "O -3.61 -0.25 1.42", "O 1.29 -2.40 2.77", "O 1.29 -2.40 -2.77", "O -3.22 -2.49 0.00", "O 2.94 0.22 -2.81", "O 2.94 0.22 2.81", "O 3.54 -1.96 -1.42", "O 3.54 -1.96 1.42", "Ge 2.30 -3.32 1.45", "Ge 2.30 -3.32 -1.45", "O 0.74 -0.27 4.23", "O 0.74 -0.27 -4.23", "Ge -0.09 3.32 2.86", "Ge -0.09 3.32 -2.86", "O -1.50 -4.17 0.00", "Ge -2.53 -3.35 1.51", "Ge -2.53 -3.35 -1.51", "O 0.77 4.17 1.44", "O 0.77 4.17 -1.44"], "highest_saddle": ["C 0.00 0.00 0.00", "O 0.31 1.19 0.37", "O 0.74 -0.60 -0.86", "O -1.01 -0.75 0.39", "O 1.04 -0.67 1.91", "O -1.81 1.16 -0.98", "Ge -0.46 -2.25 -1.06", "Ge 2.56 0.37 0.58", "Ge -0.51 2.57 -1.05", "O -1.81 1.15 1.90", "Ge -2.80 0.39 0.48", "O 0.40 -2.81 0.46", "O 0.41 1.57 -2.37", "Ge -0.27 -2.05 2.02", "O -1.26 -1.16 -2.36", "O 2.60 1.13 -0.99", "Ge 1.83 0.31 -2.48", "Ge -0.53 2.53 2.02", "O 3.17 -1.22 0.47", "O -1.23 3.25 0.48", "O 2.61 1.23 2.05", "Ge -2.65 0.23 -2.40", "O -3.43 -0.63 -0.92", "O 0.37 1.56 3.33", "O -1.22 -1.10 3.32", "O 0.48 -2.85 -2.43", "Ge 1.73 0.19 3.39", "O -1.84 -3.33 -0.94", "O -3.42 -0.64 1.88", "O 0.93 3.73 -0.94", "O 0.92 -0.60 -3.81", "O 3.07 -1.11 -2.34", "O -1.75 -3.25 1.88", "O 0.92 3.71 1.89", "Ge -2.63 0.23 3.35", "O -1.77 1.07 -3.81", "O -1.30 3.33 -2.45", "Ge -0.44 -1.96 -3.85", "O 2.64 -3.33 -0.95", "O -4.06 1.64 0.48", "O 0.47 -2.88 3.42"]}, "warnings_in_any_run_including_those_set_aside": {"cutoff_below_recommended": "The cutoff of 420 eV is below the recommended 500 eV.", "lost_moment": "An atom or the cell lost its initial magnetic moment.", "changed_spin": "The magnetic moment of an atom or the cell changed by 0.1 Bohr magnetons between two SCF runs.", "neb_end_point": "The first end point is at least 0.387 eV higher than another geometry on the same side of the energy maximum, so the barrier from this end point is underestimated."}, "run_times": ["a first look at one charge, with several r²SCAN relaxations side by side, in our DFT code (97 atoms): 486 s on 16 vCPUs (AMD EPYC).", "a stretch of the search, which is many r²SCAN relaxations and elastic bands, in our DFT code, 2 runs (97 to 289 atoms): 3,891 to 5,771 s each on 16 vCPUs (AMD EPYC).", "r²SCAN single point, in our DFT code, 2 runs (97 atoms): 21 to 23 s each on 16 vCPUs (AMD EPYC).", "r²SCAN single point, at the higher cutoff and on the finer mesh, in our DFT code, 2 runs (289 atoms): 257 to 404 s each on 16 vCPUs (AMD EPYC).", "relaxations in r²SCAN and then in HSE06, in our DFT code (97 atoms): 93 s on 16 vCPUs (AMD EPYC).", "elastic bands in r²SCAN and then in HSE06, with their ends' relaxations, in our DFT code (97 atoms): 487 s on 16 vCPUs (AMD EPYC).", "HSE06 single point, in our DFT code (97 atoms): 53 s on 16 vCPUs (AMD EPYC).", "r²SCAN single points that test a closed shell against spin-polarised states, in our DFT code, 3 runs (97 to 289 atoms): 53 to 339 s each on 16 vCPUs (AMD EPYC)."]}